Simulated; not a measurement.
{"formula": "MoTe2", "space_group": "P6_3/mmc", "property": "a dopant's or impurity's charge states, levels and formation energy", "of": {"defect": "interstitial N"}, "series": ["Guests between the atoms in MoTe2 (P6_3/mmc)", "N between the atoms in different crystals"], "results": {"r²SCAN+rVV10": {"method": {"name": "r²SCAN+rVV10 supercell at one k-point, searched from several starting structures in PBEsol, corrected for its size, and set against HSE06's band edges", "program": "VASP 6.6.1 for the supercells and the alignment of the band edges, and our DFT code for the host's permittivities, gap in HSE06 and competing phases, with our own scripts for the search, the relaxations and the size correction", "known_error": "As it's run here, against 10 measured levels of interstitials (all in Si or Ge), this method was 0.08 eV off on average, or 7% of the gap (18% at worst), where guessing mid-gap is 27% off. Any that it didn't find in the gap (2) count as at its edge. That passed our mark. The tests of the method as it's run here weren't blind: the calculation, and our rules for which values count, were refined after results on those cases had been seen, though nothing was fitted to them. Formation energies were checked only for 8 interstitial 3d metals in Si, and were 0.43 eV (16%) from measured ones on average, and mostly too low.", "formation_energies": "They are VASP's, all raised by 0.11 eV, which is our DFT code's difference from it on single points at a charge of 0, each with its own elements. That is because VASP's PAW files here are lighter."}, "values": {"host_band_gap_in_HSE06_eV": 1.19, "stable_charges": [1, 0, -1], "transition_levels": [{"charges": "+1/0", "above_valence_band_eV": 0.48, "below_conduction_band_eV": 0.71}, {"charges": "0/-1", "above_valence_band_eV": 0.9, "below_conduction_band_eV": 0.29}], "formation_energy_with_fermi_level_at_valence_band_top_eV": {"+3": 2.87, "+2": 2.61, "+1": 2.51, "0": 2.99, "-1": 3.89}, "formation_energy_with_fermi_level_in_mid_gap_eV": 2.99, "growth_for_these_energies": {"favours_the_defect": "most", "chemical_potentials_from_elements_at_0_K_eV": {"N": -1.03}, "in_equilibrium_with": ["N₂ gas at 1000 K and 1 bar"]}, "unpaired_electrons": {"+1": 0, "0": 1, "-1": 0}, "capture_of_a_carrier": {"charge_before": 1, "captures": "electron", "zero_phonon_line_eV": 0.71, "relaxation_energy_eV": 0.07, "mean_phonon_energy_meV": null, "huang_rhys_factor": null, "classical_barrier_to_nonradiative_capture_eV": null, "emission_peak_if_radiative_eV": 0.64, "emission_width_at_300_K_eV": 0.14}}, "bader_charges": {"method": "Bader's partition of r²SCAN+rVV10's density in our DFT code, on VASP's structures and spins, in units of e. They are usually much smaller than formal charges.", "by_the_cell's_charge": {"+1": {"guest": -1.1, "nearest_neighbours": [{"element": "Mo", "count": 3, "mean_charge": 0.89, "in_the_perfect_crystal": 0.68}]}, "0": {"guest": -1.13, "nearest_neighbours": [{"element": "Mo", "count": 3, "mean_charge": 0.93, "in_the_perfect_crystal": 0.68}]}, "−1": {"guest": -1.35, "nearest_neighbours": [{"element": "Mo", "count": 3, "mean_charge": 0.9, "in_the_perfect_crystal": 0.68}, {"element": "Te", "count": 1, "mean_charge": 0.21, "in_the_perfect_crystal": -0.34}]}}}, "second_code": {"method": "Our DFT code repeated the stable states in r²SCAN+rVV10 as single points on VASP's structures and spins, with its own PAW files and its own energies of the elements. It then searched each for a lower electronic state, with the spin free and the atoms held. The structures, the band edges, any change in a larger supercell and any hydrogen-like estimate are taken from the first calculation, so those aren't checked.", "levels_above_valence_band": {"(+1/0)": {"VASP_eV": 0.48, "dft_eV": 0.49, "difference_as_percent_of_the_gap": 0.7}, "(0/−1)": {"VASP_eV": 0.9, "dft_eV": 0.91, "difference_as_percent_of_the_gap": 0.8}}, "formation_energy_from_the_elements_in_mid_gap": {"VASP_eV": 1.85, "dft_eV": 1.96, "difference_as_percent": 6.0}, "search_by_charge": {"+1": "It found no state more than 0.05 eV lower.", "0": "It found no state more than 0.05 eV lower.", "−1": "It found no state more than 0.05 eV lower."}}, "g0w0": {"method": "Our DFT code ran G₀W₀ from r²SCAN, without spin–orbit coupling, on the host's own cell, with a k-mesh of 5×5×2, and on the defect's closed shells, with the supercell's 54 sites and one k-point. A closed shell's quasiparticle gives the level with the atoms held, and our own code corrects that for the cell's size, taking its charge as a point. It also adds the change that treating the layers as dielectric slabs makes to r²SCAN+rVV10's level in that cell. VASP's energy of the relaxation that follows is added where an electron leaves, and subtracted where one arrives. A level that takes several electrons at once is the mean of its steps. These levels weren't converged in the cell's size or checked against measurements, and a d or f level can depend strongly on the functional from which G₀W₀ starts.", "host's_gap_eV": 1.09, "levels": {"(+1/0)": {"r²SCAN+rVV10's_level_as_percent_of_HSE06's_gap": 41, "G₀W₀'s_level_above_its_valence_band_eV": 0.48, "as_percent_of_its_gap": 44, "steps": [{"from_charge": 1, "to_charge": 0, "G₀W₀'s_level_with_the_atoms_held_eV": 0.55, "r²SCAN+rVV10's_relaxation_energy_eV": 0.07}]}, "(0/−1)": {"r²SCAN+rVV10's_level_as_percent_of_HSE06's_gap": 75, "G₀W₀'s_level_above_its_valence_band_eV": 0.75, "as_percent_of_its_gap": 69, "steps": [{"from_charge": -1, "to_charge": 0, "G₀W₀'s_level_with_the_atoms_held_eV": 0.61, "r²SCAN+rVV10's_relaxation_energy_eV": 0.15}]}}}}, "HSE06": {"method": {"name": "HSE06 supercell at one k-point, with the atoms relaxed from where r²SCAN+rVV10 left them after a search in PBEsol, and corrected for its size", "program": "Our DFT code, after the semilocal runs in VASP 6.6.1, with our own scripts for the search, the relaxations and the size correction", "known_error": "As it's run here, against 9 measured levels of interstitials (all in Si or Ge), this method was 0.13 eV off on average, or 12% of the gap (28% at worst), where guessing mid-gap is 26% off. Any that it didn't find in the gap (2) count as at its edge. That missed our pass mark, since it lacked over a fifth of the levels. It gave no value for 1 more. The tests of the method as it's run here weren't blind: the calculation, and our rules for which values count, were refined after results on those cases had been seen, though nothing was fitted to them."}, "values": {"host_band_gap_eV": 1.21, "stable_charges": [1, 0, -1], "transition_levels": [{"charges": "+1/0", "above_valence_band_eV": 0.38, "below_conduction_band_eV": 0.82}, {"charges": "0/-1", "above_valence_band_eV": 0.74, "below_conduction_band_eV": 0.46}], "capture_of_a_carrier": {"charge_before": -1, "captures": "hole", "zero_phonon_line_eV": 0.74, "relaxation_energy_eV": 0.16, "mean_phonon_energy_meV": null, "huang_rhys_factor": null, "classical_barrier_to_nonradiative_capture_eV": null, "emission_peak_if_radiative_eV": 0.58, "emission_width_at_300_K_eV": null}}}, "DD-RSH-CAM": {"method": {"name": "DD-RSH-CAM supercell at one k-point, with the atoms relaxed from where r²SCAN+rVV10 left them after a search in PBEsol, and corrected for its size", "program": "Our DFT code, after the semilocal runs in VASP 6.6.1, with our own scripts for the search, the relaxations and the size correction", "known_error": "As it's run here, against 9 measured levels of interstitials (all in Si or Ge), this method was 0.23 eV off on average, or 20% of the gap (54% at worst), and mostly too high, where guessing mid-gap is 26% off. Any that it didn't find in the gap (2) count as at its edge. That missed our pass mark, since it lacked over a fifth of the levels. It gave no value for 1 more. The tests of the method as it's run here weren't blind: the calculation, and our rules for which values count, were refined after results on those cases had been seen, though nothing was fitted to them."}, "values": {"host_band_gap_eV": 1.14, "stable_charges": [1, 0, -1], "transition_levels": [{"charges": "+1/0", "above_valence_band_eV": 0.37, "below_conduction_band_eV": 0.77}, {"charges": "0/-1", "above_valence_band_eV": 0.7, "below_conduction_band_eV": 0.44}], "capture_of_a_carrier": {"charge_before": -1, "captures": "hole", "zero_phonon_line_eV": 0.7, "relaxation_energy_eV": 0.14, "mean_phonon_energy_meV": null, "huang_rhys_factor": null, "classical_barrier_to_nonradiative_capture_eV": null, "emission_peak_if_radiative_eV": 0.57, "emission_width_at_300_K_eV": null}}}}, "agreement": "The functionals r²SCAN+rVV10, HSE06 and DD-RSH-CAM agree that this defect can turn positive (a donor level) or negative (an acceptor level), and that it is stable at a charge of +1, 0 and −1. A level counts here however deep it is, and needn't dope the crystal. Of the levels that can be compared, (0/−1) differs most: r²SCAN+rVV10, HSE06 and DD-RSH-CAM put it 76%, 61% and 61% of the way up their gaps, and differ by 15% of the gap. These results aren't independent: the hybrids start from r²SCAN+rVV10's structures and spins, or from each other's, and try no other charge, and r²SCAN+rVV10 takes HSE06's band edges.", "formation_energy_from_the_elements_in_mid_gap": {"about": "The guest comes from its element at 0 K, and any atom that it replaces returns to its own, so no compound limits their chemical potentials. The Fermi level is in the middle of HSE06's gap, and each method has its own lowest charge there. The elements have r²SCAN's structures and magnetic orders in each method, but for weak moments and moves worth under 0.05 eV, and any change that r²SCAN found in a larger supercell is added in each. Unless it's noted otherwise, the r²SCAN and rev-vdW-DF2 values are VASP's, shifted by our DFT code's difference from it on single points in r²SCAN. The HSE06 value comes from the same code and supercells as its levels, with no dispersion forces. The rev-vdW-DF2 value comes from single points in VASP on r²SCAN's structures and spins, at each charge within 0.5 eV of the lowest in r²SCAN. HSE06's and rev-vdW-DF2's formation energies haven't been checked against measurements.", "r²SCAN+rVV10": {"program": "VASP, shifted towards our DFT code", "charge": 0, "energy_eV": 1.96}, "HSE06": {"program": "our DFT code", "charge": 0, "energy_eV": 2.4, "by_charge_with_fermi_level_at_valence_band_top_eV": {"+1": 2.01, "0": 2.4, "−1": 3.14}}, "rev-vdW-DF2": {"program": "VASP, shifted towards our DFT code", "charge": 0, "energy_eV": 1.74}, "agreement": {"on_the_sign": "they agree", "spread_eV": 0.66, "spread_as_percent_of_the_mean_size": 32}}, "explaining_quantities": {"about": "These are for the first supercell, and the charges that came out stable, except those whose energy is only an estimate. Each functional relaxes from the last one's structure, and stops once it's predicted to gain under 8 meV more (16 in r²SCAN, after its first step), so distances may be a few hundredths of an Å off its own minimum, or still the last one's. One k-point can split bonds that should be equal, by as much as 6% for a soft centre in a narrow gap, and so a splitting of that size doesn't show a real distortion. A guest's move off its site may be false too. Orbitals are Kohn–Sham ones at the supercell's one k-point, which misses the band edges, and count from that functional's own valence-band top with no correction for the cell's charge, so they aren't transition levels. The nearest atoms needn't all be bonded.", "host_band_edges_on_r²SCAN+rVV10's_structure_with_the_mean_potentials_aligned": {"r²SCAN+rVV10": {"valence_band_top_eV": 0.0, "conduction_band_bottom_eV": 0.86}, "HSE06": {"valence_band_top_eV": -0.25, "conduction_band_bottom_eV": 0.94}}, "host_static_permittivity_in_r²SCAN_principal_values": [8.9, 20.4, 20.4], "r²SCAN+rVV10": {"moments_and_shares": "within VASP's atomic spheres", "by_charge": {"+1": {"no_atom_moved_in_this_functional": true, "nearest_atoms_Å": {"Mo": [2.09, 2.11, 2.12], "Te": [2.74]}, "largest_move_of_a_host_atom_Å": 0.08, "the_cell's_moment_μB": 0, "highest_filled_orbital": {"eV": -0.2, "percent_on_the_guest": 1}, "lowest_empty_orbital": {"eV": 0.46, "percent_on_the_guest": 34}}, "0": {"no_atom_moved_in_this_functional": true, "nearest_atoms_Å": {"Mo": [2.07, 2.09, 2.09], "Te": [2.79]}, "largest_move_of_a_host_atom_Å": 0.09, "the_cell's_moment_μB": 1, "moment_on_the_guest_μB": 0.46, "highest_filled_orbital": {"eV": 0.24, "percent_on_the_guest": 27}, "lowest_empty_orbital": {"eV": 1.01, "percent_on_the_guest": 1}}, "-1": {"nearest_atoms_Å": {"Mo": [2.03, 2.04, 2.04], "Te": [2.08]}, "largest_move_of_a_host_atom_Å": 1.0, "the_cell's_moment_μB": 0, "highest_filled_orbital": {"eV": 0.53, "percent_on_the_guest": 1}, "lowest_empty_orbital": {"eV": 1.13, "percent_on_the_guest": 0}}}}, "HSE06": {"moments_and_shares": "Hirshfeld's and Voronoi's, in our DFT code", "by_charge": {"+1": {"no_atom_moved_in_this_functional": true, "nearest_atoms_Å": {"Mo": [2.09, 2.11, 2.12], "Te": [2.73]}, "largest_move_of_a_host_atom_Å": 0.08, "the_cell's_moment_μB": 0, "highest_filled_orbital": {"eV": -0.21, "percent_on_the_guest": 1}, "lowest_empty_orbital": {"eV": 0.82, "percent_on_the_guest": 31}}, "0": {"no_atom_moved_in_this_functional": true, "nearest_atoms_Å": {"Mo": [2.07, 2.09, 2.09], "Te": [2.78]}, "largest_move_of_a_host_atom_Å": 0.09, "the_cell's_moment_μB": 1, "moment_on_the_guest_μB": 0.55, "highest_filled_orbital": {"eV": 0.16, "percent_on_the_guest": 20}, "lowest_empty_orbital": {"eV": 1.37, "percent_on_the_guest": 1}}, "-1": {"nearest_atoms_Å": {"Mo": [2.02, 2.04, 2.04], "Te": [2.05]}, "largest_move_of_a_host_atom_Å": 1.0, "the_cell's_moment_μB": 0, "highest_filled_orbital": {"eV": 0.44, "percent_on_the_guest": 2}, "lowest_empty_orbital": {"eV": 1.49, "percent_on_the_guest": 0}}}}, "DD-RSH-CAM": {"moments_and_shares": "Hirshfeld's and Voronoi's, in our DFT code", "by_charge": {"+1": {"no_atom_moved_in_this_functional": true, "nearest_atoms_Å": {"Mo": [2.09, 2.11, 2.12], "Te": [2.73]}, "largest_move_of_a_host_atom_Å": 0.08, "the_cell's_moment_μB": 0, "highest_filled_orbital": {"eV": -0.2, "percent_on_the_guest": 1}, "lowest_empty_orbital": {"eV": 0.86, "percent_on_the_guest": 30}}, "0": {"no_atom_moved_in_this_functional": true, "nearest_atoms_Å": {"Mo": [2.07, 2.09, 2.09], "Te": [2.78]}, "largest_move_of_a_host_atom_Å": 0.09, "the_cell's_moment_μB": 1, "moment_on_the_guest_μB": 0.59, "highest_filled_orbital": {"eV": 0.14, "percent_on_the_guest": 17}, "lowest_empty_orbital": {"eV": 1.3, "percent_on_the_guest": 1}}, "-1": {"nearest_atoms_Å": {"Mo": [2.02, 2.03, 2.03], "Te": [2.06]}, "largest_move_of_a_host_atom_Å": 0.99, "the_cell's_moment_μB": 0, "highest_filled_orbital": {"eV": 0.43, "percent_on_the_guest": 2}, "lowest_empty_orbital": {"eV": 1.43, "percent_on_the_guest": 0}}}}}, "structure": {"host": {"relaxed_in": "r²SCAN+rVV10", "relaxed_by": "our DFT code", "cell": {"a": 3.542, "c": 14.181}, "sites": [["Mo", "2c", "1/3", "2/3", 0.25], ["Te", "4f", "1/3", "2/3", 0.6235]], "starting_structure": "a measured one from the Crystallography Open Database"}, "defect_in_r²SCAN+rVV10": {"supercell_vectors_Å": [[10.627, 0.0, 0.0], [5.313, 9.203, 0.0], [0.0, 0.0, 14.181]], "the_16_nearest_atoms_from_the_guest_by_charge_Å": {"+1": [["Mo", -1.81, -1.04, 0.0], ["Mo", 1.85, -1.02, -0.01], ["Mo", 0.04, 2.12, 0.0], ["Te", -1.78, 1.09, -1.79], ["Te", 0.04, -2.09, -1.78], ["Te", -1.79, 1.09, 1.78], ["Te", 0.05, -2.1, 1.78], ["Te", 1.84, 1.07, -1.82], ["Te", 1.85, 1.08, 1.82], ["Mo", -3.55, 2.1, -0.01], ["Mo", 3.57, 2.06, -0.01], ["Mo", 0.04, -4.14, 0.0], ["Te", -3.51, -2.03, -1.86], ["Te", -3.52, -2.03, 1.86], ["Te", 3.6, -2.03, 1.81], ["Te", 3.6, -2.03, -1.83]], "0": [["Mo", -1.79, -1.03, 0.0], ["Mo", 1.82, -1.02, 0.0], ["Mo", 0.02, 2.09, 0.0], ["Te", -1.81, 1.09, 1.83], ["Te", 0.03, -2.11, -1.83], ["Te", -1.82, 1.08, -1.83], ["Te", 0.03, -2.11, 1.83], ["Te", 1.85, 1.07, 1.84], ["Te", 1.85, 1.08, -1.84], ["Mo", -3.55, 2.07, 0.0], ["Mo", 3.56, 2.06, 0.0], ["Mo", 0.02, -4.11, 0.0], ["Te", -3.51, -2.03, 1.84], ["Te", -3.52, -2.03, -1.84], ["Te", 3.58, -2.03, -1.82], ["Te", 3.58, -2.03, 1.82]], "-1": [["Mo", 0.02, 1.93, 0.63], ["Mo", -1.64, -0.77, 0.94], ["Mo", 1.64, -0.77, 0.95], ["Te", 0.02, 0.72, -1.95], ["Te", 0.0, 0.28, 2.85], ["Te", -1.7, -2.71, -0.96], ["Te", 1.73, -2.69, -0.96], ["Te", -3.43, 0.28, -0.92], ["Te", 3.43, 0.26, -0.92], ["Mo", 0.03, -3.81, 0.84], ["Te", -1.71, 3.48, -0.92], ["Te", 1.74, 3.48, -0.91], ["Te", -1.75, -2.82, 2.69], ["Te", 1.78, -2.81, 2.69], ["Mo", -3.53, 2.36, 0.78], ["Mo", 3.56, 2.35, 0.78]]}}}, "notes": {"on all the methods": ["Charges from +3 to −3 were calculated, in a supercell of 54 atoms whose images lie 10.6 Å apart. There, at one mean-value k-point, away from Γ, VASP relaxed 93 defect structures with PBEsol, and then, with r²SCAN+rVV10, the best at each charge that the defect held. A relaxation stops, often at its first step in the second functional, once it is predicted to gain under 4 meV more in the first or 8 meV in the second (16 after its first step), and that gain is counted. One that runs out of steps may have up to 50 meV left. The size correction (after Kumagai and Oba) uses a static permittivity of 9 to 20 by axis. That correction takes the crystal as uniform, and served for the search's comparisons of sites, structures and spins in PBEsol and r²SCAN+rVV10, and for relaxation energies. For the formation energies and levels it was then replaced, in each functional and supercell, by a like correction for a Gaussian charge in a stack of dielectric slabs, one for each layer, with 0.5 Å of vacuum between them and the same overall permittivities. That includes a dipole across the nearest gap between layers, whose size was matched to the far atoms' potentials. None of the tests against measurements used the slabs. Of the structures in PBEsol, 48 began from random places, at charges of +2, +1, 0 and −1, and five of these came to no usable end. Where PBEsol left other forms near the best there, the lowest few were relaxed in r²SCAN+rVV10 too. Last, seven in PBEsol began from the best structure of a nearby charge. That stage found no clearly lower state that is counted.", "With r²SCAN+rVV10, VASP also ran the states that are stable or nearly so in a larger supercell, of 114 atoms whose images lie 15.4 Å apart, but at a charge of −1, a carrier that was held in the first cell didn't stay localised there by our test, which can be too strict. So they all keep the first cell's energies, of which that state's is less sure than usual.", "Each layer's mean position in its plane was held, since in a supercell one defect can make whole layers slide, as it couldn't in a large crystal.", "Only its likeliest places and some random ones were calculated, so a lower one may have been missed.", "A guest that takes a host atom's site, and leaves that atom between the others, can count as this defect too, but the search often misses such forms. The values aren't compared with those of the two as separate defects, which may cost less.", "Only the nearest neighbours are listed, so longer bonds may be left out.", "Every value leaves out spin–orbit coupling, which in r²SCAN+rVV10 hardly changes the host's gap.", "The host was relaxed with its symmetry kept. On a coarser k-mesh that both codes took, VASP's gap with the supercell's PAW files differs from our DFT code's in HSE06 by −0.004 eV (−0.3%), and in DD-RSH-CAM by +0.008 eV (+0.7%).", "DD-RSH-CAM's share of exact exchange comes from the electronic permittivity in r²SCAN, and wasn't made self-consistent. Fitted to the screening in the random-phase approximation on r²SCAN's bands, its inverse range is 1.32 Å⁻¹.", "The search can still miss a lower structure. In 91 settled defects of a random sample, twelve further random starting structures at each charge that they held lowered the least energy at some Fermi level by over 0.1 eV in 11, in r²SCAN's first supercell. The median of those falls was 0.4 eV (17% of the gap), and the largest 1.9 eV. Counting unstable charges too, 27 of 424 states fell by over 0.1 eV. This record's values include no such further random structures.", "These energies are the first supercell's alone, at one k-point. ", "To scale any error here, 0.1 eV is 8.4% of this crystal's gap in HSE06. The tests and other runs of ours that the methods' notes cite mostly used earlier builds of the programs."], "on r²SCAN+rVV10": ["Aligned by the mean electrostatic potential, HSE06's valence-band top lies 0.25 eV below r²SCAN+rVV10's, and its conduction-band bottom 0.08 eV above r²SCAN+rVV10's, whose gap is 0.86 eV with the supercell's settings. Unless it is said below, a deep level stays put while those edges move, so its depth changes by that edge's shift.", "Where one more hole or electron leaves the structure and the other spins much as they were, the number of such carriers that are taken to move with their band edge grows by at most one, and beyond the stable charges it doesn't fall. ", "At a charge of −1, it has 3 Mo at 2.04 Å and 1 Te at 2.08 Å, and one Te atom has moved 1.0 Å away from it, and two Te have formed a bond of 3.14 Å. At a charge of 0, with one unpaired electron and 41% of the atoms' spin on one N, it has 3 Mo at 2.08 Å. At a charge of +1, it has 3 Mo at 2.09 to 2.12 Å.", "From its element at 0 K, whatever else that would form, it costs 1.03 eV less.", "At a charge of +1 the defect can capture an electron from the conduction-band bottom, which frees 0.71 eV. The atoms then move, by 1.5 amu^½ Å in mass-weighted distance, and give 0.07 eV to phonons, so the emission peaks at 0.64 eV. They relax too little within the cell for the phonons' energy to be told from noise, but by a classical estimate the band is 0.14 eV wide at half its height at 300 K. As it came, that energy is 19 meV, for a Huang–Rhys factor of 3.5, which is only for information. The two states' parabolas cross 1.5 eV up, which is the classical barrier to capture without light. Any error in HSE06's gap passes into these energies. With so little relaxation the barrier can't be told from noise either. In our tests of an earlier version of this method in GaN, emission peaks were 0.15 to 0.9 eV too low, or 4 to 26% of its gap. This capture's relaxation rests on one k-point in the first supercell, and has no usable check on more. ", "With the Fermi level at the valence-band top, the formation energy is 7.59 eV at a charge of −2 and 9.31 eV at −3. By these runs those charges are never stable, and in a larger cell the defect may not keep them.", "N₂ is taken as no richer than at 1000 K and 1 bar, and all else is at 0 K.", "At a charge of +3, where it isn't stable, the last carriers may be the band's own, which only so small a cell holds near the defect.", "The chemical potentials rest on energies at 0 K in r²SCAN+rVV10, by our DFT code, of the elements, the host and any competing phases, each relaxed within its symmetry and searched for lower magnetic states in small cells. Those phases were picked from lists of known and predicted crystals by earlier calculations and learned potentials' estimates, so one may have been missed. Unmeasured cells that seem to be only the host with a little of the guest weren't counted."], "on HSE06": ["Our DFT code then relaxed the perfect cell and nine of the defect's structures in HSE06, on the same lattice but without dispersion forces. The perfect cell's atoms moved by up to 0.02 Å, which gained 0.15 eV, and the defect's structures were given the same moves beforehand. The valence-band top and the gap of 1.21 eV are HSE06's by our DFT code for the crystal's own cell, whose atoms were relaxed likewise, but on a k-mesh and with its symmetry kept. That widened the gap by 0.02 eV.", "At each structure's end our DFT code searched for a lower electronic state, with the net spin free. The atoms were held in that search, so it can miss a state that is lower only once they have moved. At a charge of −1 the state that counts is that search's, with opposed moments and no net spin, and lies 0.04 eV below the state with no net spin from which the search began, which is part of its gain on relaxing.", "As the Fermi level rises through the gap, the defect's charge goes from +1 to 0, then −1. (+1/0) lies 0.38 eV above the valence-band top and 0.82 eV below the conduction-band bottom. (0/−1) lies 0.74 eV above the valence-band top and 0.46 eV below the conduction-band bottom.", "Counting from the valence-band top, the study from r²SCAN+rVV10's energies, in HSE06's gap of 1.19 eV on r²SCAN's structure, has (+1/0) at 0.48 eV; (0/−1) at 0.90 eV.", "At a charge of −1, it has 3 Mo at 2.03 Å and 1 Te at 2.05 Å, and one Te atom has moved 1.0 Å away from it, and two Te have formed a bond of 3.17 Å. At a charge of 0, with one unpaired electron and 31% of the atoms' spin on one N, it has 3 Mo at 2.08 Å. At a charge of +1, it has 3 Mo at 2.09 to 2.12 Å.", "The defect's own relaxation in HSE06 gained 0.01 eV at +3, 0.01 eV at +2, 0.00 eV at +1, 0.00 eV at 0, 0.06 eV at −1, 0.06 eV at −2 and 0.34 eV at −3.", "At a charge of −1 the defect can capture a hole from the valence-band top, which frees 0.74 eV. The atoms then rearrange, by 16.3 amu^½ Å in mass-weighted distance, and give 0.16 eV to phonons, so the emission peaks at 0.58 eV. An atom moves by 1.5 Å or more, even to the nearest copy of the final structure. Any error in HSE06's gap passes into these energies. So this capture's relaxation probably includes a step from one well to another, which one pair of parabolas doesn't describe, and no phonon energy, Huang–Rhys factor, barrier or width is given. This hybrid's light, as it's calculated here, wasn't checked against measurement. In r²SCAN+rVV10 a carrier at a charge of −1 didn't stay localised in the larger supercell. The hybrid wasn't run there, so the first cell's small size may be what holds its own, and this capture's numbers are less sure. This capture's relaxation rests on one k-point in the first supercell, and has no usable check on more. "], "on DD-RSH-CAM": ["Our DFT code then relaxed the perfect cell and nine of the defect's structures in DD-RSH-CAM, on the same lattice but without dispersion forces. The perfect cell's atoms moved by up to 0.02 Å, which gained 0.10 eV, and the defect's structures were given the same moves beforehand. The valence-band top and the gap of 1.14 eV are DD-RSH-CAM's by our DFT code for the crystal's own cell, whose atoms were relaxed likewise, but on a k-mesh and with its symmetry kept. That widened the gap by 0.01 eV. DD-RSH-CAM's share of exact exchange falls from 100% at short range to 6% at long range, which is the inverse of the crystal's electronic permittivity, and is half way between at 0.4 Å. Where a band edge is made of d levels whose shell isn't full, DD-RSH-CAM's gap can be far too wide: by 1 to 3 eV in the monoxides from MnO to NiO (Liu et al., 2020, J. Phys.: Condens. Matter 32, 015502). In our tests it is 0.7 eV too wide in TiO₂, whose shell is empty, and in LiCoO₂, whose cobalt has no moment, it is 6.5 eV where HSE06 gives 4.2.", "At each structure's end our DFT code searched for a lower electronic state, with the net spin free. The atoms were held in that search, so it can miss a state that is lower only once they have moved. At a charge of −1 the state that counts is that search's, with opposed moments and no net spin, and lies 0.07 eV below the state with no net spin from which the search began, which is part of its gain on relaxing. At a charge of −3 it found a state 0.11 eV lower, with a net moment of 0.0 μB, which isn't counted, since the host's atoms take moments in it.", "As the Fermi level rises through the gap, the defect's charge goes from +1 to 0, then −1. (+1/0) lies 0.37 eV above the valence-band top and 0.77 eV below the conduction-band bottom. (0/−1) lies 0.70 eV above the valence-band top and 0.44 eV below the conduction-band bottom.", "Counting from the valence-band top, the study from r²SCAN+rVV10's energies, in HSE06's gap of 1.2 eV, has (+1/0) at 0.48 eV; (0/−1) at 0.90 eV. That puts (+1/0) 0.71 eV and (0/−1) 0.29 eV below HSE06's conduction-band bottom.", "At a charge of −1, it has 3 Mo at 2.03 Å and 1 Te at 2.06 Å, and one Te atom has moved 1.0 Å away from it, and two Te have formed a bond of 3.16 Å. At a charge of 0, with one unpaired electron and 44% of the atoms' spin on one N and two Mo, it has 3 Mo at 2.08 Å. At a charge of +1, it has 3 Mo at 2.09 to 2.12 Å.", "The defect's own relaxation in DD-RSH-CAM gained 0.01 eV at +3, 0.01 eV at +2, 0.00 eV at +1, 0.00 eV at 0, 0.08 eV at −1, 0.05 eV at −2 and 0.33 eV at −3.", "At a charge of −1 the defect can capture a hole from the valence-band top, which frees 0.70 eV. The atoms then rearrange, by 16.2 amu^½ Å in mass-weighted distance, and give 0.14 eV to phonons, so the emission peaks at 0.57 eV. An atom moves by 1.5 Å or more, even to the nearest copy of the final structure. Any error in DD-RSH-CAM's gap passes into these energies. So this capture's relaxation probably includes a step from one well to another, which one pair of parabolas doesn't describe, and no phonon energy, Huang–Rhys factor, barrier or width is given. This hybrid's light, as it's calculated here, wasn't checked against measurement. In r²SCAN+rVV10 a carrier at a charge of −1 didn't stay localised in the larger supercell. The hybrid wasn't run there, so the first cell's small size may be what holds its own, and this capture's numbers are less sure. This capture's relaxation rests on one k-point in the first supercell, and has no usable check on more. "]}, "run_times": ["HSE06 single point, with a search for lower states, in our DFT code (54 atoms): 1,091 s on 8 vCPUs (AMD EPYC).", "HSE06 relaxation, with a search for lower states, in our DFT code, 10 runs (54 to 55 atoms): 503 to 13,202 s each on 8 vCPUs (AMD EPYC, Intel Xeon).", "HSE06 band edges of the host in our DFT code, 2 runs (6 atoms): 17 to 36 s each on 16 vCPUs (Intel Xeon).", "HSE06 relaxation of the host's own cell in our DFT code (6 atoms): 12 s on 8 vCPUs (AMD EPYC).", "DD-RSH-CAM single point, with a search for lower states, in our DFT code (54 atoms): 1,141 s on 8 vCPUs (AMD EPYC).", "DD-RSH-CAM relaxation, with a search for lower states, in our DFT code, 11 runs (54 to 55 atoms): 1,365 to 16,046 s each on 8 vCPUs (AMD EPYC, Intel Xeon).", "DD-RSH-CAM band edges of the host in our DFT code, 2 runs (6 atoms): 22 to 31 s each on 16 vCPUs (Intel Xeon).", "DD-RSH-CAM relaxation of the host's own cell in our DFT code (6 atoms): 12 s on 8 vCPUs (AMD EPYC).", "HSE06 single point, with a search for lower states, in our DFT code (55 atoms): 26 s on one H100.", "HSE06 relaxation, with a search for lower states, in our DFT code (55 atoms): 33 s on one H100.", "DD-RSH-CAM single point, with a search for lower states, in our DFT code (55 atoms): 38 s on one H100.", "DD-RSH-CAM relaxation, with a search for lower states, in our DFT code (55 atoms): 51 s on one H100.", "HSE06 single point of a reference in our DFT code (2 atoms): 8 s on 8 vCPUs (AMD EPYC).", "r²SCAN+rVV10 single point, with a search for lower states, in our DFT code, 4 runs (54 to 55 atoms): 163 to 734 s each on 8 vCPUs (AMD EPYC, Intel Xeon).", "r²SCAN+rVV10 single point of a reference in our DFT code (2 atoms): 3 s on 8 vCPUs (AMD EPYC).", "G₀W₀ of the host in our DFT code (6 atoms): 17 s on 16 vCPUs (AMD EPYC).", "G₀W₀ of a doped supercell in our DFT code, 2 runs (55 atoms): 213 to 357 s each on 16 vCPUs (Intel Xeon)."]}